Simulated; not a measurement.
{"formula": "Na4SeO5", "space_group": "I4", "property": "effective masses", "method": {"name": "r²SCAN without spin–orbit coupling or phonons, as the bare bands' conductivity masses, averaged over each edge's carriers at 300 K", "program": "The DFT code and BoltzTraP2 26.3.1", "known_error": "We have no test on bands as narrow as its holes', whose masses depend strongly on the functional, and whose real carriers often hop as small polarons, while in our tests the electrons' masses of 12 semiconductors were 8% off HSE06's."}, "notes": ["A carrier's mass is the harmonic mean over directions.", "The distance to the next band is the least at one k-point, among the states within 0.1 eV of the edge.", "Coordinates of k are in the reciprocal axes of the conventional cell.", "The remaining notes are on the crystal's structure and ground state.", "The gap in r²SCAN is typically 20 to 30% too narrow, by our tests."], "caution": "The crystal's structure or ground state is in some doubt; see the notes after the results.", "values": {"electron_mass_mₑ": 0.59, "electron_masses_by_direction_mₑ": {"in the ab plane": 0.55, "along c": 0.71}, "electron_density_of_states_mass_mₑ": 0.58, "effective_density_of_conduction_states_at_300_K_per_cm3": 1.1e+19, "conduction_bottom_at": "Γ", "distance_to_the_next_conduction_band_eV": 4.22, "hole_mass_mₑ": 21, "hole_masses_by_direction_mₑ": {"in the ab plane": 18, "along c": 32}, "hole_density_of_states_mass_mₑ": 26, "effective_density_of_valence_states_at_300_K_per_cm3": 3.3e+21, "valence_top_at": "zone-boundary point k = (1, 0, 0)", "distance_to_the_next_valence_band_eV": 0.79}, "structure": {"cell": {"a": 7.067, "c": 4.869}, "sites": [["Na", "8c", 0.0977, 0.2962, 0], ["Se", "2a", 0, 0, 0.4555], ["O", "2a", 0, 0, 0.1072], ["O", "8c", 0.0728, 0.2373, 0.5207]], "relaxed_in": "r²SCAN", "starting_structure": "a calculated one from the Alexandria database"}, "ground_state": {"method": "r²SCAN", "program": "dft", "energy_above_hull_meV_per_atom": 10, "magnetic_order": "none"}, "notes_on_the_results": {"notes": ["The remaining notes are on the crystal's structure and ground state.", "The crystal lies 10 meV per atom above another structure of this formula, one from the Materials Project in space group P-1."]}, "run_times": {"this_property": ["r²SCAN single point with band energies, 3 runs (10 atoms, 96 k-points): from 8 s (bands at 1 k-point) to 17 s (bands at 75 k-points) on 4 vCPUs (Intel Xeon), summing to 38 s.", "r²SCAN single point with band energies, 3 runs (10 atoms, 96 k-points): from 6 s to 18 s (both of those: bands at 320 k-points) on 16 vCPUs, summing to 37 s.", "BoltzTraP2, band interpolation and Boltzmann transport (10 atoms, 2 bands, 332 irreducible k-points): 4 s on 4 vCPUs (AMD EPYC).", "Together these used 13 vCPU-minutes."]}}